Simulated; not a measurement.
{"formula": "GdVO3", "space_group": "Pc", "property": "orbital make-up of the electronic states", "method": {"name": "r²SCAN+U (U = 1 eV on V), with Löwdin's projections of the states", "program": "our DFT code", "known_error": "In our tests on eleven compounds of Cr to Ni, VASP's U, which acts on other orbitals than our DFT code's, gave the d states 1 to 9 points more of the valence edge, in one made the lowest empty state another band's, and moved the d states' centre up by up to 0.4 eV and the anion's p down by up to 0.6 in the five where those were compared, while another choice of orbitals often changes a share by 10 to 60% of itself."}, "notes": ["Our DFT code projects the states on free atoms' orbitals, made orthogonal by Löwdin's method, and our own script averages over energy, so counts and shares are approximate.", "A shell's centre is the mean energy of the middle 80% of its filled states, over all its element's atoms, and its marks are the means around their 10% and 90% points. Its count includes its share of the bonds, so a formally empty shell has one too.", "What a shell has below the lowest energy that is counted, as in the 2s bands of N, O and F, is left out, so its count can be short.", "r²SCAN puts Gd's filled 4f states about 3 eV too high, and its empty ones too low.", "Energies are from the valence-band top, and states are counted down to −12 eV. A shell may have gaps between its marks, so its centre is a mean and needn't be a level. Weight in a distant band can pull a mark far out, and the centre too.", "The U lowers the filled states of the shell that it acts on and raises the empty ones, so these figures depend on its size.", "The shares of the highest filled and the lowest empty state are means over any states that are degenerate with them. Those within 0.3 eV can differ, since a flatter band nearby can outweigh that state.", "The rest of the states lies in shells that aren't named, such as most elements' outer s, or in no orbital, as between the atoms. Most metals' empty p shells aren't projected on, so their neighbours' counts and shares take in part of that weight.", "The d shell of Gd is wide enough to take in part of the neighbours' states, so its weight in the filled states can be too high.", "These states are calculated without spin–orbit coupling, which would split Gd 4f.", "The remaining notes are on the crystal's structure and ground state.", "In our tests on oxides, the gap in r²SCAN with a U missed measured ones by 0.5 eV on average, and was about as often too wide as too narrow.", "r²SCAN+U can choose the wrong magnetic order, or give one to a crystal that really has none.", "With a U, an order of the d orbitals can distort a crystal far more than it really does."], "caution": "The crystal's structure or ground state is in some doubt; see the notes after the results.", "structure": {"cell": {"a": 3.996, "b": 3.893, "c": 7.714, "beta": 90.51}, "sites": [["Gd", "2a", 0, 0.1117, 0], ["V", "2a", 0.4984, 0.4467, 0.2988], ["O", "2a", 0.4934, 0.4716, 0.0525], ["O", "2a", 0.4992, 0.0408, 0.815], ["O", "2a", 0.9974, 0.4175, 0.315]], "relaxed_in": "r²SCAN+U (U = 1 eV on V)", "starting_structure": "a calculated one from the Open Quantum Materials Database"}, "values": {"filled_shells": {"Gd 5d": {"electrons_per_atom": 1.1, "centre_eV": -5.07, "lower_mark_eV": -6.6, "upper_mark_eV": -2.7}, "Gd 4f": {"electrons_per_atom": 7.1, "centre_eV": -5.59, "lower_mark_eV": -5.9, "upper_mark_eV": -5.2}, "V 3d": {"electrons_per_atom": 3.1, "centre_eV": -2.92, "lower_mark_eV": -6.4, "upper_mark_eV": -0.2}, "O 2p": {"electrons_per_atom": 5.0, "centre_eV": -4.75, "lower_mark_eV": -6.5, "upper_mark_eV": -3.0}}, "shares_within_0.3_eV_of_the_valence_band_top_percent": {"V 3d": 74, "O 2p": 20, "Gd 5d": 3, "Gd 4f": 2, "the rest": 1}, "shares_within_0.3_eV_of_the_conduction_band_bottom_percent": {"V 3d": 81, "O 2p": 7, "Gd 4f": 5, "Gd 5d": 4, "the rest": 2}, "shares_of_the_highest_filled_state_percent": {"V 3d": 73, "O 2p": 22, "Gd 5d": 3, "Gd 4f": 1, "the rest": 1}, "shares_of_the_lowest_empty_state_percent": {"V 3d": 85, "O 2p": 6, "Gd 5d": 5, "Gd 4f": 1, "the rest": 2}}, "ground_state": {"method": "r²SCAN+U", "program": "our DFT code", "energy_above_hull_meV_per_atom": 196, "magnetic_order": "antiferromagnetic"}, "notes_on_the_results": {"notes": ["The remaining notes are on the crystal's structure and ground state.", "The crystal's structure is within 0.1 Å of space group Pmc2_1.", "The crystal's relaxation began in space group P4mm with 5 atoms in the primitive cell, and didn't keep that symmetry.", "The crystal lies 196 meV per atom above another structure of this formula, one from the Materials Project in space group Pnma.", "The electrons with a U may settle in several states, and this is the lowest that a search found in this cell."]}, "run_times": {"this_property": ["Our DFT code, r²SCAN+U single point with density of states (20 atoms, 144 k-points, 800-point k-mesh for the density of states, spin-polarised): 8.8 min on 16 vCPUs (AMD EPYC)."]}}